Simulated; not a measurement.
{"formula": "Mg2Al2Se3S2", "space_group": "P-3m1", "property": "one free layer's structure and bands, and the energy to peel it off the crystal", "method": {"name": "r²SCAN+rVV10, with HSE06 for the gap that is marked so", "program": "dft", "known_error": "In our tests its exfoliation energies lay within the wide scatter of measurements for three crystals and 35% under the one measurement for a fourth, the gaps of 11 monolayers were on average a fifth narrower than tunnelling spectra give on a substrate (which itself narrows them), and the ionisation energies of three dichalcogenides were within 0.15 eV of the usual values on a substrate, so that with the narrow gaps their affinities came out 0.4 to 0.6 eV too large, while wide-gap BN's ionisation energy was 1.5 eV too small. Those tests were all without HSE06."}, "notes": ["The layer's values leave out spin–orbit coupling.", "The shortest contact between the crystal's layers is Se–Se.", "The layer was relaxed with about 14 Å of vacuum between its images, keeping its symmetry, and wasn't tested for distortions or unstable vibrations. Its cell is converged to about 0.3% by its stress, with any steps made between relaxations in fixed cells.", "The space group and the ground state are the bulk crystal's, as are the sizes of the errors in the later notes, though their warnings about the method hold for the layer too.", "The remaining notes are on the crystal's structure and ground state.", "The gap in r²SCAN+rVV10 is typically 20 to 30% too narrow, by our tests."], "caution": "Some of these results are doubtful; see the notes after them.", "values": {"exfoliation_energy_meV_per_Å2": 14.9, "exfoliation_energy_meV_per_atom": 21, "layer_band_gap_eV": 2.12, "layer_gap_is_direct": false, "layer_least_direct_gap_eV": 2.22, "layer_valence_top_at": "Γ", "layer_conduction_bottom_at": "M", "layer_band_gap_hse06_eV": 2.49, "layer_ionisation_energy_eV": 5.07, "layer_electron_affinity_eV": 2.95, "layer_magnetic_order": "none", "layer_thickness_between_outermost_nuclei_Å": 12.31, "layer_strain_when_freed_percent": 0.0, "layer_spacing_in_the_crystal_Å": 15.68, "shortest_contact_between_layers_Å": 4.03}, "structure": {"free_layer": {"layer_group_in_its_standard_setting": "p-3m1", "cell": {"a": 3.814, "b": 3.814, "gamma": 120.0}, "columns": ["element", "x", "y", "height_Å"], "atoms": [["Mg", 0.3333, 0.6667, -1.601], ["Mg", 0.6667, 0.3333, 1.601], ["Al", 0.6667, 0.3333, -5.078], ["Al", 0.3333, 0.6667, 5.078], ["Se", 0.3333, 0.6667, -6.156], ["Se", 0.0, 0.0, 0.0], ["Se", 0.6667, 0.3333, 6.156], ["S", 0.6667, 0.3333, -2.914], ["S", 0.3333, 0.6667, 2.914]], "relaxed_in": "r²SCAN+rVV10"}, "bulk_crystal": {"cell": {"a": 3.814, "c": 15.684}, "sites": [["Mg", "2d", "1/3", "2/3", 0.1021], ["Al", "2d", "1/3", "2/3", 0.6762], ["Se", "1a", 0, 0, 0], ["Se", "2d", "1/3", "2/3", 0.3925], ["S", "2d", "1/3", "2/3", 0.8142]], "relaxed_in": "r²SCAN+rVV10", "starting_structure": "a calculated one, made by putting other elements into a structure from the Materials Project or the Crystallography Open Database and relaxing it with the learned potential PET-OMat"}}, "ground_state": {"method": "r²SCAN+rVV10", "program": "dft", "energy_above_hull_meV_per_atom": 1, "magnetic_order": "none"}, "notes_on_the_results": {"notes": ["Where the edges lie is less sure than the gap, since other valleys may come close.", "In HSE06, by the DFT code, at the same positions and without spin–orbit coupling, the layer's gap is 2.49 eV, direct or nearly so. The crystal's gap in HSE06 is 2.39 eV."]}, "run_times": {"this_property": ["r²SCAN+rVV10 single point, 5 runs (9 atoms): from 6 s (36 k-points, cell with vacuum) to 12 s (72 k-points) on 4 vCPUs (AMD EPYC), summing to 43 s.", "r²SCAN+rVV10 relaxation in a fixed cell, 2 runs (9 atoms, 36 k-points, cell with vacuum): 7 s (2 steps) and 12 s (5 steps) on 4 vCPUs (AMD EPYC).", "r²SCAN+rVV10 single point with band energies, 3 runs (9 atoms, 36 k-points, cell with vacuum): from 9 s (bands at 11 k-points) to 15 s (bands at 37 k-points) on 4 vCPUs (AMD EPYC), summing to 36 s.", "HSE06 single point with band energies (9 atoms, 36 k-points, bands at 1 k-point, cell with vacuum): 24 s on 16 vCPUs (AMD EPYC).", "HSE06 single point (9 atoms, 72 k-points): 12 s on 16 vCPUs (AMD EPYC).", "Together these used 16 vCPU-minutes."]}}